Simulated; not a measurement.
{"series": "dissociative adsorption, as the site's atoms change (reaction: B₂H₆(g) → BH₃* + BH₃(g); crystal: Si₀.₇₅Ge₀.₂₅; face: (001)-2×1; cover of the other sites: H; site: the two atoms of one dimer; strain: that of growth on Si)", "what_changes": "the site's atoms", "about": "These values are gathered from the members' own records, and the series may have further members that aren't given here. A pair of members is compared in the methods that have both. The methods disagree on it if two put it in opposite orders, each by more than any stated margin, and it's otherwise too close to tell if one is within that margin. Signs are counted likewise. A percentage is null where the mean size is within the margin. Agreement between methods doesn't show that they're right.", "quantities": [{"quantity": "the largest rise on the whole way from the reactants to the products, any desorption included, in eV", "methods_and_checks": [{"for": ["at the two atoms of one dimer (bare Ge and bare Ge)", "at the two atoms of one dimer (bare Si and bare Ge)"], "about": "Plane-wave PAW DFT on slabs in the DFT code, with no zero-point terms. A learned potential proposed the structures, r²SCAN+rVV10 converged them, and any other method is a single point on those. This sort of step missed our check against measurements. Against 3 measured activation energies of hydrides' and HCl's sticking on Si(001) and Ge(001), with zero-point terms added and the lowest of our mechanisms for each, r²SCAN+rVV10 was off by 0.33 eV on average (98% of their mean size), and too low in each. On the same structures the error was 0.26 eV (77%) in HSE06-D3(BJ), 0.21 eV (62%) in rev-vdW-DF2, 0.19 eV (57%) in RPBE. An apparent activation energy of sticking is only a rough measure of the saddle's energy from the gas. RPBE has no dispersion term, so can put a state that dispersion binds, as it does a large adsorbed molecule, far too high. The methods' agreement is therefore also counted without it. A value “on a cluster” is a hybrid's on the slab, corrected to the named method on a cluster that is cut from it, and so isn't independent of that hybrid's."}, {"for": ["at the two atoms of one dimer (bare Si and bare Si)"], "about": "Plane-wave PAW DFT on slabs in the DFT code, with no zero-point terms. A learned potential proposed the structures, r²SCAN+rVV10 converged them, and any other method is a single point on those. This sort of step missed our check against measurements. Against 3 measured activation energies of hydrides' and HCl's sticking on Si(001) and Ge(001), with zero-point terms added and the lowest of our mechanisms for each, r²SCAN+rVV10 was off by 0.33 eV on average (98% of their mean size), and too low in each. On the same structures the error was 0.26 eV (77%) in HSE06-D3(BJ), 0.21 eV (62%) in rev-vdW-DF2, 0.19 eV (57%) in RPBE. An apparent activation energy of sticking is only a rough measure of the saddle's energy from the gas. RPBE has no dispersion term, so can put a state that dispersion binds, as it does a large adsorbed molecule, far too high. The methods' agreement is therefore also counted without it."}], "members": [{"member": "at the two atoms of one dimer (bare Ge and bare Ge)", "r²SCAN+rVV10": 0.81, "HSE06-D3(BJ)": 0.92, "rev-vdW-DF2": 0.98, "RPBE": 0.93, "ωB97M-V on a cluster": 0.8}, {"member": "at the two atoms of one dimer (bare Si and bare Ge)", "r²SCAN+rVV10": 0.58, "CCSD(T) on a cluster": 0.39, "HSE06-D3(BJ)": 0.63, "rev-vdW-DF2": 0.62, "RPBE": 0.55, "ωB97M-V": 0.43}, {"member": "at the two atoms of one dimer (bare Si and bare Si)", "note": "No path was found."}], "agreement": {"margin": 0.03, "all methods but RPBE and ωB97M-V on a cluster and CCSD(T) on a cluster": {"on_each_member's_sign": {"agree": 2, "disagree": 0}, "on_each_pair's_order": {"agree": 1, "disagree": 0}}, "all methods": {"on_each_member's_sign": {"agree": 2, "disagree": 0}, "on_each_pair's_order": {"agree": 1, "disagree": 0}}, "HSE06-D3(BJ) against r²SCAN+rVV10": {"on_each_member's_sign": {"agree": 2, "disagree": 0}, "on_each_pair's_order": {"agree": 1, "disagree": 0}, "mean_difference": 0.08, "mean_absolute_difference_as_percent_of_the_mean_size": 11.5, "mean_absolute_difference_in_changes_between_members_as_percent_of_their_mean_size": 26.1}, "rev-vdW-DF2 against r²SCAN+rVV10": {"on_each_member's_sign": {"agree": 2, "disagree": 0}, "on_each_pair's_order": {"agree": 1, "disagree": 0}, "mean_difference": 0.105, "mean_absolute_difference_as_percent_of_the_mean_size": 15.1, "mean_absolute_difference_in_changes_between_members_as_percent_of_their_mean_size": 56.5}, "RPBE against r²SCAN+rVV10": {"on_each_member's_sign": {"agree": 2, "disagree": 0}, "on_each_pair's_order": {"agree": 1, "disagree": 0}, "mean_difference": 0.045, "mean_absolute_difference_as_percent_of_the_mean_size": 10.8, "mean_absolute_difference_in_changes_between_members_as_percent_of_their_mean_size": 65.2}}}, {"quantity": "the adsorption energy, in eV", "methods_and_checks": [{"for": ["at the two atoms of one dimer (bare Ge and bare Ge)", "at the two atoms of one dimer (bare Si and bare Ge)"], "about": "Plane-wave PAW DFT on slabs in the DFT code, with no zero-point terms. A learned potential proposed the structures, r²SCAN+rVV10 converged them, and any other method is a single point on those. This sort of step missed our check against measurements. Against 3 measured activation energies of hydrides' and HCl's sticking on Si(001) and Ge(001), with zero-point terms added and the lowest of our mechanisms for each, r²SCAN+rVV10 was off by 0.33 eV on average (98% of their mean size), and too low in each. On the same structures the error was 0.26 eV (77%) in HSE06-D3(BJ), 0.21 eV (62%) in rev-vdW-DF2, 0.19 eV (57%) in RPBE. An apparent activation energy of sticking is only a rough measure of the saddle's energy from the gas. RPBE has no dispersion term, so can put a state that dispersion binds, as it does a large adsorbed molecule, far too high. The methods' agreement is therefore also counted without it. A value “on a cluster” is a hybrid's on the slab, corrected to the named method on a cluster that is cut from it, and so isn't independent of that hybrid's."}, {"for": ["at the two atoms of one dimer (bare Si and bare Si)"], "about": "Plane-wave PAW DFT on slabs in the DFT code, with no zero-point terms. A learned potential proposed the structures, r²SCAN+rVV10 converged them, and any other method is a single point on those. This sort of step missed our check against measurements. Against 3 measured activation energies of hydrides' and HCl's sticking on Si(001) and Ge(001), with zero-point terms added and the lowest of our mechanisms for each, r²SCAN+rVV10 was off by 0.33 eV on average (98% of their mean size), and too low in each. On the same structures the error was 0.26 eV (77%) in HSE06-D3(BJ), 0.21 eV (62%) in rev-vdW-DF2, 0.19 eV (57%) in RPBE. An apparent activation energy of sticking is only a rough measure of the saddle's energy from the gas. RPBE has no dispersion term, so can put a state that dispersion binds, as it does a large adsorbed molecule, far too high. The methods' agreement is therefore also counted without it."}], "members": [{"member": "at the two atoms of one dimer (bare Ge and bare Ge)", "r²SCAN+rVV10": -0.3, "HSE06-D3(BJ)": -0.37, "rev-vdW-DF2": -0.28, "RPBE": 0.08, "ωB97M-V on a cluster": -0.35}, {"member": "at the two atoms of one dimer (bare Si and bare Ge)", "r²SCAN+rVV10": -0.31, "CCSD(T) on a cluster": -0.29, "HSE06-D3(BJ)": -0.38, "rev-vdW-DF2": -0.28, "RPBE": 0.11, "ωB97M-V": -0.37}, {"member": "at the two atoms of one dimer (bare Si and bare Si)", "r²SCAN+rVV10": -0.27, "HSE06-D3(BJ)": -0.37, "rev-vdW-DF2": -0.29, "RPBE": 0.24, "ωB97M-V": -0.36}], "agreement": {"margin": 0.03, "all methods but RPBE and ωB97M-V on a cluster and CCSD(T) on a cluster": {"on_each_member's_sign": {"agree": 3, "disagree": 0}, "on_each_pair's_order": {"agree": 0, "disagree": 0, "too_close_to_tell": 3}}, "all methods": {"on_each_member's_sign": {"agree": 0, "disagree": 3}, "on_each_pair's_order": {"agree": 0, "disagree": 0, "too_close_to_tell": 3}}, "HSE06-D3(BJ) against r²SCAN+rVV10": {"on_each_member's_sign": {"agree": 3, "disagree": 0}, "on_each_pair's_order": {"agree": 0, "disagree": 0, "too_close_to_tell": 3}, "mean_difference": -0.08, "mean_absolute_difference_as_percent_of_the_mean_size": 27.3, "mean_absolute_difference_in_changes_between_members_as_percent_of_their_mean_size": null}, "rev-vdW-DF2 against r²SCAN+rVV10": {"on_each_member's_sign": {"agree": 3, "disagree": 0}, "on_each_pair's_order": {"agree": 0, "disagree": 0, "too_close_to_tell": 3}, "mean_difference": 0.01, "mean_absolute_difference_as_percent_of_the_mean_size": 8.0, "mean_absolute_difference_in_changes_between_members_as_percent_of_their_mean_size": null}, "ωB97M-V against r²SCAN+rVV10": {"on_each_member's_sign": {"agree": 2, "disagree": 0}, "on_each_pair's_order": {"agree": 0, "disagree": 0, "too_close_to_tell": 1}, "mean_difference": -0.075, "mean_absolute_difference_as_percent_of_the_mean_size": 25.9, "mean_absolute_difference_in_changes_between_members_as_percent_of_their_mean_size": 75.0}, "RPBE against r²SCAN+rVV10": {"on_each_member's_sign": {"agree": 0, "disagree": 3}, "on_each_pair's_order": {"agree": 1, "disagree": 0, "too_close_to_tell": 2}, "mean_difference": 0.437, "mean_absolute_difference_as_percent_of_the_mean_size": 148.9, "mean_absolute_difference_in_changes_between_members_as_percent_of_their_mean_size": null}}}, {"quantity": "the reaction energy, in eV", "methods_and_checks": [{"for": ["at the two atoms of one dimer (bare Ge and bare Ge)", "at the two atoms of one dimer (bare Si and bare Ge)"], "about": "Plane-wave PAW DFT on slabs in the DFT code, with no zero-point terms. A learned potential proposed the structures, r²SCAN+rVV10 converged them, and any other method is a single point on those. This sort of step missed our check against measurements. Against 3 measured activation energies of hydrides' and HCl's sticking on Si(001) and Ge(001), with zero-point terms added and the lowest of our mechanisms for each, r²SCAN+rVV10 was off by 0.33 eV on average (98% of their mean size), and too low in each. On the same structures the error was 0.26 eV (77%) in HSE06-D3(BJ), 0.21 eV (62%) in rev-vdW-DF2, 0.19 eV (57%) in RPBE. An apparent activation energy of sticking is only a rough measure of the saddle's energy from the gas. RPBE has no dispersion term, so can put a state that dispersion binds, as it does a large adsorbed molecule, far too high. The methods' agreement is therefore also counted without it. A value “on a cluster” is a hybrid's on the slab, corrected to the named method on a cluster that is cut from it, and so isn't independent of that hybrid's."}, {"for": ["at the two atoms of one dimer (bare Si and bare Si)"], "about": "Plane-wave PAW DFT on slabs in the DFT code, with no zero-point terms. A learned potential proposed the structures, r²SCAN+rVV10 converged them, and any other method is a single point on those. This sort of step missed our check against measurements. Against 3 measured activation energies of hydrides' and HCl's sticking on Si(001) and Ge(001), with zero-point terms added and the lowest of our mechanisms for each, r²SCAN+rVV10 was off by 0.33 eV on average (98% of their mean size), and too low in each. On the same structures the error was 0.26 eV (77%) in HSE06-D3(BJ), 0.21 eV (62%) in rev-vdW-DF2, 0.19 eV (57%) in RPBE. An apparent activation energy of sticking is only a rough measure of the saddle's energy from the gas. RPBE has no dispersion term, so can put a state that dispersion binds, as it does a large adsorbed molecule, far too high. The methods' agreement is therefore also counted without it."}], "members": [{"member": "at the two atoms of one dimer (bare Ge and bare Ge)", "r²SCAN+rVV10": 0.52, "HSE06-D3(BJ)": 0.55, "rev-vdW-DF2": 0.7, "RPBE": 0.93, "ωB97M-V on a cluster": 0.45}, {"member": "at the two atoms of one dimer (bare Si and bare Ge)", "r²SCAN+rVV10": 0.17, "CCSD(T) on a cluster": 0.03, "HSE06-D3(BJ)": 0.22, "rev-vdW-DF2": 0.34, "RPBE": 0.55, "ωB97M-V": 0.05}, {"member": "at the two atoms of one dimer (bare Si and bare Si)", "r²SCAN+rVV10": -0.12, "HSE06-D3(BJ)": -0.06, "rev-vdW-DF2": 0.02, "RPBE": 0.22, "ωB97M-V": -0.24}], "agreement": {"margin": 0.03, "all methods but RPBE and ωB97M-V on a cluster and CCSD(T) on a cluster": {"on_each_member's_sign": {"agree": 2, "disagree": 0, "too_close_to_tell": 1}, "on_each_pair's_order": {"agree": 3, "disagree": 0}}, "all methods": {"on_each_member's_sign": {"agree": 1, "disagree": 1, "too_close_to_tell": 1}, "on_each_pair's_order": {"agree": 3, "disagree": 0}}, "HSE06-D3(BJ) against r²SCAN+rVV10": {"on_each_member's_sign": {"agree": 3, "disagree": 0}, "on_each_pair's_order": {"agree": 3, "disagree": 0}, "mean_difference": 0.0467, "mean_absolute_difference_as_percent_of_the_mean_size": 17.3, "mean_absolute_difference_in_changes_between_members_as_percent_of_their_mean_size": 4.7}, "rev-vdW-DF2 against r²SCAN+rVV10": {"on_each_member's_sign": {"agree": 2, "disagree": 0, "too_close_to_tell": 1}, "on_each_pair's_order": {"agree": 3, "disagree": 0}, "mean_difference": 0.163, "mean_absolute_difference_as_percent_of_the_mean_size": 60.5, "mean_absolute_difference_in_changes_between_members_as_percent_of_their_mean_size": 6.2}, "ωB97M-V against r²SCAN+rVV10": {"on_each_member's_sign": {"agree": 2, "disagree": 0}, "on_each_pair's_order": {"agree": 1, "disagree": 0}, "mean_difference": -0.12, "mean_absolute_difference_as_percent_of_the_mean_size": 82.8, "mean_absolute_difference_in_changes_between_members_as_percent_of_their_mean_size": 0.0}, "RPBE against r²SCAN+rVV10": {"on_each_member's_sign": {"agree": 2, "disagree": 1}, "on_each_pair's_order": {"agree": 3, "disagree": 0}, "mean_difference": 0.377, "mean_absolute_difference_as_percent_of_the_mean_size": 139.5, "mean_absolute_difference_in_changes_between_members_as_percent_of_their_mean_size": 10.9}}}]}